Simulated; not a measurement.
{"formula": "Hf4Ru5Sn", "space_group": "P4/mmm", "property": "orbital make-up of the electronic states", "method": {"name": "r²SCAN, with Löwdin's projections of the states", "program": "our DFT code", "known_error": "In our tests on 61 crystals, our DFT code and VASP agreed within 0.05 eV on a centre and 1 point on a share nine times in ten, but another choice of orbitals often changes a share by 10 to 60% of itself, and typically moves a centre by 0.1 eV, or by 0.3 for an early metal's d and 0.7 for a metal's p."}, "notes": ["Our DFT code projects the states on free atoms' orbitals, made orthogonal by Löwdin's method, and our own script averages over energy, so counts and shares are approximate.", "A shell's centre is the mean energy of the middle 80% of its filled states, over all its element's atoms, and its marks are the means around their 10% and 90% points. Its count includes its share of the bonds, so a formally empty shell has one too.", "Energies are from the Fermi level, and states are counted down to −12 eV, or −17 for Hf 5d, Sn 5s and Sn 5p. A shell may have gaps between its marks, so its centre is a mean and needn't be a level. Weight in a distant band can pull a mark far out, and the centre too.", "Densities of states are of both spins, and are converged to about 5%, except beside narrow peaks and in dips. Those at the Fermi level are averaged over about 0.1 eV, so beside a steep edge they take in its tail.", "The rest of the states lies in shells that aren't named, such as most elements' outer s, or in no orbital, as between the atoms. Most metals' empty p shells aren't projected on, so their neighbours' counts and shares take in part of that weight.", "These states are calculated without spin–orbit coupling, which would split Hf 5d and Sn 5p."], "values": {"filled_shells": {"Hf 5d": {"electrons_per_atom": 2.8, "centre_eV": -3.19, "lower_mark_eV": -4.9, "upper_mark_eV": -1.3}, "Ru 4d": {"electrons_per_atom": 7.4, "centre_eV": -2.92, "lower_mark_eV": -4.7, "upper_mark_eV": -1.5}, "Sn 5s": {"electrons_per_atom": 1.2, "centre_eV": -9.17, "lower_mark_eV": -11.0, "upper_mark_eV": -5.1}, "Sn 5p": {"electrons_per_atom": 2.6, "centre_eV": -4.65, "lower_mark_eV": -7.8, "upper_mark_eV": -1.8}}, "states_at_the_fermi_level_per_eV_per_atom": 0.13, "mean_states_per_eV_per_atom_in_ranges_from_the_fermi_level": {"−1.5 to 0 eV": 0.37, "−0.3 to 0 eV": 0.13, "0 to 0.3 eV": 0.2, "0 to 1.5 eV": 0.79}, "shares_at_the_fermi_level_percent": {"Ru 4d": 46, "Hf 5d": 41, "Sn 5p": 2, "the rest": 11}, "states_at_the_fermi_level_per_eV_per_atom_of_its_element": {"Hf 5d": 0.13, "Ru 4d": 0.12, "Sn 5s": 0.002, "Sn 5p": 0.03}}, "structure": {"cell": {"a": 3.234, "c": 16.016}, "sites": [["Hf", "2g", 0, 0, 0.1005], ["Hf", "2g", 0, 0, 0.3023], ["Ru", "1c", 0.5, 0.5, 0], ["Ru", "2h", 0.5, 0.5, 0.2013], ["Ru", "2h", 0.5, 0.5, 0.4012], ["Sn", "1b", 0, 0, 0.5]], "relaxed_in": "r²SCAN", "starting_structure": "a calculated one from the Alexandria database"}, "ground_state": {"method": "r²SCAN", "program": "our DFT code", "energy_above_hull_meV_per_atom": 55, "magnetic_order": "none"}, "notes_on_the_results": {"notes": ["Within 1.5 eV of the Fermi level the density of states, per eV and atom and averaged over about 0.1 eV, is highest (1.18) at the lower end of that range. Within 1.5 eV of the Fermi level it is lowest (0.12) at −0.10 eV."]}, "run_times": {"this_property": ["Our DFT code, r²SCAN single point with density of states (10 atoms, 363 k-points, 1,600-point k-mesh for the density of states): 13 s on 16 vCPUs (AMD EPYC)."]}}